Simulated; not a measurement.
{"property": "core-level binding energies and their shifts (XPS)", "surface": "bare monoclinic HfO₂(-111)", "species": "Hhfac (hexafluoroacetylacetone (enol)), adsorbed whole. 2 of its O are each bonded to 1 Hf of the surface; 1 of its C is bonded to 1 O of the surface; 1 of its F is bonded to 1 Hf of the surface.", "structure_from": "r²SCAN+rVV10 in our DFT code relaxed it, after a search with a learned potential. It's the lowest structure found in which the adsorbate stays whole, but the search also met a lower product of a reaction. In that functional it lies at -2.56 eV from the clean slab and the free adsorbate.", "series": ["Core levels after adsorption of the β-diketones on bare monoclinic HfO₂(-111), changing the end groups", "Core levels after adsorption of Hhfac on bare oxides, changing the oxide", "Core levels after adsorption of Hhfac on monoclinic HfO₂(-111), changing how the surface is ended"], "slab": "The slab was cut from the bulk crystal, with 3 trilayers, of which the lowest is held. Its back is bare and relaxed. Here its cell has 74 O, 36 Hf, 5 C, 6 F and 2 H in all, on 1.31 nm², which makes 0.76 of the added species per nm².", "definition": "A binding energy is the energy that takes one electron out of that atom's core shell, with the other electrons relaxed and the nuclei held, as in the main line of an X-ray photoelectron spectrum (XPS). It counts from the clean face's vacuum level, with the substrate's own lines held where they are on the clean face, as spectra are aligned in practice. A measured spectrum counts from the sample's Fermi level, and so lies several eV lower, so it's the distances between the lines here, the substrate's included, that compare with one. A shift is this line less the other, so that a positive one is a higher binding energy. Its initial-state part is the change in the depth of the shell's Kohn–Sham level without a hole, and its final-state part is the rest, which is negative where the hole is better screened. Satellites, multiplets and vibrations are left out.", "method": "Plane-wave PAW DFT in VASP 6.6.1, in r²SCAN, HSE06 and PBEsol, all on that one structure, with a cutoff of 450 eV, real-space projectors, Gaussian smearing of 0.05 eV, the Γ point, and the Coulomb kernel cut off across the vacuum. The PAW files are O, Hf_sv_GW, C, F and H. Each energy is the difference of two self-consistent total energies, with and without the hole (ΔSCF). The hole is spherical and has no spin, and the rest of the core is frozen. The runs have no spin. The electron leaves the slab. Our own classical correction turns the thin slab, with a hole in every cell, into a thick solid with one hole. It treats the hole as a charge in a layered dielectric (after Komsa and Pasquarello, Phys. Rev. Lett. 110, 095505, 2013), whose permittivity is the slab's own answer to a field in r²SCAN. With a hole the bands' fillings are held, with few or no empty bands, so VASP's warnings of too few bands and of their order are expected. The energy is minimised until a step gains under 3 meV, or for at most 16 steps (twice, if those still gain over 30), in PBEsol from the ground state's orbitals, and then in each other functional from the last one's. That aims at the state which grows out of the ground state, though where the hole pulls an empty level down, electrons can drift into it. Charges are Bader's, from critic2, and count the hole's own. They're only a rough guide to a shift, since a hole makes its atom's basin swell, and the border between two atoms of one element moves easily. So a species' gain of Bader electrons overstates what the hole draws from the slab, most of all where its atom is bonded to the surface. A bond here is a distance within about 0.4 Å of the sum of two covalent radii.", "scale": "The calculation gives only differences, so each functional is made to match one measured line of each element, which no shift depends on: F 1s at 694.31 eV in HF gas (as given by Beach, 1985); O 1s at 539.9 eV in H2O gas (as given by Ozaki et al., 2016); C 1s at 290.84 eV in CH4 gas (as given by Wang and Chong, 2025); Hf 4f7/2 at 14.2 eV from the Fermi level in hafnium (as given by the X-Ray Data Booklet), with HSE06 made to match r²SCAN on HfCl4 gas instead. ", "known_errors": "Our lab check was on OH, water and small molecules on oxides, half of them on TiO₂. r²SCAN missed 14 measured shifts between two lines of one element in one sample by 0.30 eV on average, or 11% of their mean size (HSE06 by 0.31 eV and PBEsol by 0.29 eV), and by 1.1 at most, and had the right sign in 14 of the 14 of 0.2 eV or more. It missed 4 distances between lines of unlike elements by 0.34 eV on average, or 0.16% (HSE06 by 0.26 eV and PBEsol by 0.53 eV), and by 0.5 at most. That met our own marks. It had no case like this one, with such a species on this sort of substrate, so these values' errors may be larger. A transition metal's own line in a compound is less sure: r²SCAN missed 6 measured shifts of Ti, Cr, Fe and Co between gases by 0.45 eV on average, or 18% (HSE06 by 0.30 eV). The scale of Hf is set in a metallic crystal, and carries over to other materials less well. On such scales r²SCAN's binding energies of gases were off from measurements by -0.1 to +0.1 eV for Sn, -1.2 to -0.3 eV for Ti, -1.1 to -0.3 eV for Cr, +0.3 to +0.4 eV for Fe and +0.2 to +0.9 eV for Co (at most 0.3%), and no other element was tested. A distance between such a line and another element's has that error too, and shifts between like compounds should be surer. On the molecules by which we chose the PAW files, r²SCAN's shifts differed on average from those of all-electron PySCF, whose whole core relaxes, by 0.03 eV for F (3%; 8 molecules; 0.01 eV in the final-state part alone), 0.03 eV for O (2%; 8 molecules; 0.05 eV in the final-state part alone), 0.05 eV for C (1%; 10 molecules; 0.03 eV in the final-state part alone) and 0.04 eV for Hf (2%; 3 molecules; 0.25 eV in the final-state part alone). In tests on a few insulators and semiconductors, a line moved by 0.03 eV on average and 0.16 at most with the holes twice as far apart, at the same coverage (21 holes, in PBEsol); by 0.03 eV on average and 0.10 at most with a thicker slab (9 holes, in PBEsol); by 0.01 eV on average and 0.08 at most with a finer k-mesh (15 holes, in PBEsol); by 0.03 eV on average and 0.13 at most with a cutoff of 600 eV and exact projectors (9 holes, in r²SCAN). Between our thin slabs of one compound, the distance of the substrate's own lines from each other varies by up to about 0.4 eV (0.7 in SrTiO₃). No shift of a surface species from a free molecule was checked against measurements, and such a one also has the error of the face's vacuum level. The lines are for this coverage, and include the field of the species in the other cells. In three PBEsol tests outside metals, a quarter of the coverage moved a line by 0.14 to 0.37 eV, or 14 to 27% of the species' change to the vacuum level. A line also depends on its structure: bonds 0.02 Å shorter moved one molecule's Hf 4f by 0.22 eV.", "substrate": {"about": "Its own lines are of a hole on one atom near the clean slab's middle, which is only 4 Å under its outermost atoms, moved by their initial-state shifts to the mean of that element's atoms there.", "binding_energy_eV": {"Hf 4f7/2": {"r²SCAN": 21.57, "HSE06": 21.54, "PBEsol": 21.24}, "O 1s": {"r²SCAN": 535.48, "HSE06": 535.48, "PBEsol": 535.65}}, "standard_deviation_of_those_atoms'_levels_in_r²SCAN_eV": {"Hf": 0.1, "O": 0.33}, "electronic_permittivity_in_the_slab's_middle_in_r²SCAN": 4.5, "change_of_the_vacuum_level_from_the_clean_face's_in_r²SCAN_eV": -0.04}, "lines": [{"line": "F 1s", "atom": "F1", "which_is": "F in Hhfac, bonded to C, and to Hf of the surface", "atoms_like_it_with_itself": 1, "bond_lengths_ang": {"C": [1.39], "surface Hf": [2.71]}, "binding_energy_eV": {"r²SCAN": 692.95, "HSE06": 692.96, "PBEsol": 692.86}, "shifts": [{"from": "free Hhfac's F bonded to C (the one at 694.41 eV in r²SCAN, 1.32 Å from its heavy neighbour)", "eV": {"r²SCAN": -1.46, "PBEsol": -1.51}, "initial-state_part_in_r²SCAN_eV": 0.05, "final-state_part_in_r²SCAN_eV": -1.51}], "in_r²SCAN": {"bader_charge_without_and_with_the_hole_e": [-0.68, 0.04], "species'_gain_of_bader_electrons_with_the_hole": 0.12, "correction_for_the_hole's_images_already_included_eV": 2.64}}, {"line": "O 1s", "atom": "O2", "which_is": "O in Hhfac, bonded to C, and to Hf of the surface", "atoms_like_it_with_itself": 1, "bond_lengths_ang": {"C": [1.3], "surface Hf": [2.09]}, "height_over_the_clean_face's_outermost_heavy_atom_ang": 0.7, "binding_energy_eV": {"r²SCAN": 536.86, "HSE06": 536.79, "PBEsol": 536.9}, "shifts": [{"from": "the substrate's own line", "eV": {"r²SCAN": 1.37, "HSE06": 1.3, "PBEsol": 1.25}, "initial-state_part_in_r²SCAN_eV": 0.5, "final-state_part_in_r²SCAN_eV": 0.87}, {"from": "free Hhfac's O bonded to C", "eV": {"r²SCAN": -2.05, "HSE06": -2.13, "PBEsol": -2.04}, "initial-state_part_in_r²SCAN_eV": -0.84, "final-state_part_in_r²SCAN_eV": -1.21}], "in_r²SCAN": {"bader_charge_without_and_with_the_hole_e": [-1.26, -0.74], "species'_gain_of_bader_electrons_with_the_hole": 0.21, "correction_for_the_hole's_images_already_included_eV": 2.54}}, {"line": "C 1s", "atom": "C3", "which_is": "C in Hhfac, bonded to O and 2 C, and to O of the surface", "atoms_like_it_with_itself": 1, "bond_lengths_ang": {"O": [1.47], "C": [1.49, 1.55], "surface O": [1.37]}, "height_over_the_clean_face's_outermost_heavy_atom_ang": 1.4, "binding_energy_eV": {"r²SCAN": 294.23, "HSE06": 294.45, "PBEsol": 294.13}, "shifts": [{"from": "free Hhfac's C bonded to O and 2 C (the one at 294.33 eV in r²SCAN, 1.31, 1.36 and 1.52 Å from its heavy neighbours)", "eV": {"r²SCAN": -0.09, "HSE06": -0.03, "PBEsol": -0.13}, "initial-state_part_in_r²SCAN_eV": 0.93, "final-state_part_in_r²SCAN_eV": -1.02}], "in_r²SCAN": {"bader_charge_without_and_with_the_hole_e": [1.1, -0.01], "species'_gain_of_bader_electrons_with_the_hole": 0.66, "correction_for_the_hole's_images_already_included_eV": 2.59}}, {"line": "O 1s", "atom": "O4", "which_is": "O in Hhfac, bonded to H and C, and to Hf of the surface", "atoms_like_it_with_itself": 1, "bond_lengths_ang": {"H": [0.97], "C": [1.47], "surface Hf": [2.41]}, "height_over_the_clean_face's_outermost_heavy_atom_ang": 1.4, "binding_energy_eV": {"r²SCAN": 539.14, "HSE06": 539.19, "PBEsol": 539.1}, "shifts": [{"from": "the substrate's own line", "eV": {"r²SCAN": 3.66, "HSE06": 3.71, "PBEsol": 3.45}, "initial-state_part_in_r²SCAN_eV": 2.28, "final-state_part_in_r²SCAN_eV": 1.38}, {"from": "free Hhfac's O bonded to H and C", "eV": {"r²SCAN": -1.29, "HSE06": -1.22, "PBEsol": -1.29}, "initial-state_part_in_r²SCAN_eV": -0.06, "final-state_part_in_r²SCAN_eV": -1.23}], "in_r²SCAN": {"bader_charge_without_and_with_the_hole_e": [-1.17, -0.74], "species'_gain_of_bader_electrons_with_the_hole": 0.21, "correction_for_the_hole's_images_already_included_eV": 2.57}}, {"line": "F 1s", "atom": "F5", "which_is": "F in Hhfac, bonded to C", "atoms_like_it_with_itself": 5, "bond_lengths_ang": {"C": [1.33]}, "height_over_the_clean_face's_outermost_heavy_atom_ang": 2.0, "binding_energy_eV": {"r²SCAN": 693.42, "HSE06": 693.44, "PBEsol": 693.36}, "shifts": [{"from": "free Hhfac's F bonded to C (the mean of 5 such atoms, at 694.50 eV in r²SCAN, which lie from 694.42 to 694.63)", "eV": {"r²SCAN": -1.08, "HSE06": -1.1, "PBEsol": -1.11}, "initial-state_part_in_r²SCAN_eV": -0.02, "final-state_part_in_r²SCAN_eV": -1.06}], "in_r²SCAN": {"bader_charge_without_and_with_the_hole_e": [-0.66, 0.06], "species'_gain_of_bader_electrons_with_the_hole": 0.11, "range_of_the_like_atoms'_initial-state_shifts_from_this_one_eV": [-0.06, 0.09], "correction_for_the_hole's_images_already_included_eV": 2.72}}, {"line": "C 1s", "atom": "C6", "which_is": "C in Hhfac, bonded to O and 2 C", "atoms_like_it_with_itself": 1, "bond_lengths_ang": {"O": [1.3], "C": [1.35, 1.53]}, "height_over_the_clean_face's_outermost_heavy_atom_ang": 1.6, "binding_energy_eV": {"r²SCAN": 292.25, "HSE06": 292.4, "PBEsol": 292.17}, "shifts": [{"from": "free Hhfac's C bonded to O and 2 C (the one at 294.47 eV in r²SCAN, 1.23, 1.43 and 1.54 Å from its heavy neighbours)", "eV": {"r²SCAN": -2.22, "HSE06": -2.33, "PBEsol": -2.19}, "initial-state_part_in_r²SCAN_eV": -0.88, "final-state_part_in_r²SCAN_eV": -1.34}], "in_r²SCAN": {"bader_charge_without_and_with_the_hole_e": [0.76, -0.4], "species'_gain_of_bader_electrons_with_the_hole": 0.21, "correction_for_the_hole's_images_already_included_eV": 2.63}}, {"line": "C 1s", "atom": "C7", "which_is": "C in Hhfac, bonded to 3 F and C", "atoms_like_it_with_itself": 2, "bond_lengths_ang": {"F": [1.34, 1.34, 1.35], "C": [1.55]}, "height_over_the_clean_face's_outermost_heavy_atom_ang": 2.1, "binding_energy_eV": {"r²SCAN": 297.61, "HSE06": 297.88, "PBEsol": 297.4}, "shifts": [{"from": "free Hhfac's C bonded to 3 F and C (the one at 299.11 eV in r²SCAN, 1.34, 1.34, 1.34 and 1.52 Å from its heavy neighbours)", "eV": {"HSE06": -1.48, "PBEsol": -1.49}, "initial-state_part_in_r²SCAN_eV": -0.29, "final-state_part_in_r²SCAN_eV": -1.21}], "in_r²SCAN": {"bader_charge_without_and_with_the_hole_e": [1.85, 0.92], "species'_gain_of_bader_electrons_with_the_hole": 0.18, "correction_for_the_hole's_images_already_included_eV": 2.7}}, {"line": "C 1s", "atom": "C8", "which_is": "C in Hhfac, bonded to H and 2 C", "atoms_like_it_with_itself": 1, "bond_lengths_ang": {"H": [1.08], "C": [1.35, 1.49]}, "height_over_the_clean_face's_outermost_heavy_atom_ang": 2.0, "binding_energy_eV": {"r²SCAN": 289.71, "HSE06": 289.77, "PBEsol": 289.76}, "shifts": [{"from": "free Hhfac's C bonded to H and 2 C", "eV": {"r²SCAN": -2.08, "HSE06": -2.07, "PBEsol": -2.05}, "initial-state_part_in_r²SCAN_eV": -0.67, "final-state_part_in_r²SCAN_eV": -1.41}], "in_r²SCAN": {"bader_charge_without_and_with_the_hole_e": [-0.04, -1.21], "species'_gain_of_bader_electrons_with_the_hole": 0.2, "correction_for_the_hole's_images_already_included_eV": 2.64}}, {"line": "Hf 4f7/2", "atom": "Hf9", "which_is": "surface Hf bonded to 6 O, and to O of the species", "atoms_like_it_with_itself": 2, "bond_lengths_ang": {"O": [2.11, 2.13, 2.13, 2.14, 2.15, 2.23], "species O": [2.09]}, "height_over_the_clean_face's_outermost_heavy_atom_ang": -1.3, "binding_energy_eV": {"r²SCAN": 21.51, "HSE06": 21.48, "PBEsol": 21.17}, "shifts": [{"from": "the substrate's own line", "eV": {"r²SCAN": -0.06, "HSE06": -0.05, "PBEsol": -0.07}, "initial-state_part_in_r²SCAN_eV": -0.13, "final-state_part_in_r²SCAN_eV": 0.07}], "in_r²SCAN": {"bader_charge_without_and_with_the_hole_e": [2.66, 2.81], "range_of_the_like_atoms'_initial-state_shifts_from_this_one_eV": [0.0, 0.32], "correction_for_the_hole's_images_already_included_eV": 2.27}}, {"line": "O 1s", "atom": "O10", "which_is": "surface O bonded to 2 Hf, and to C of the species", "atoms_like_it_with_itself": 1, "bond_lengths_ang": {"Hf": [2.13, 2.22], "species C": [1.37]}, "height_over_the_clean_face's_outermost_heavy_atom_ang": 0.0, "binding_energy_eV": {"r²SCAN": 537.13, "HSE06": 537.14, "PBEsol": 537.2}, "shifts": [{"from": "the substrate's own line", "eV": {"r²SCAN": 1.64, "HSE06": 1.66, "PBEsol": 1.55}, "initial-state_part_in_r²SCAN_eV": 0.8, "final-state_part_in_r²SCAN_eV": 0.84}], "in_r²SCAN": {"bader_charge_without_and_with_the_hole_e": [-1.26, -0.74], "correction_for_the_hole's_images_already_included_eV": 2.44}}, {"line": "Hf 4f7/2", "atom": "Hf11", "which_is": "surface Hf bonded to 6 O, and to F of the species", "atoms_like_it_with_itself": 1, "bond_lengths_ang": {"O": [2.01, 2.1, 2.1, 2.11, 2.17, 2.27], "species F": [2.71]}, "height_over_the_clean_face's_outermost_heavy_atom_ang": -1.1, "binding_energy_eV": {"r²SCAN": 21.72, "HSE06": 21.72, "PBEsol": 21.38}, "shifts": [{"from": "the substrate's own line", "eV": {"r²SCAN": 0.15, "HSE06": 0.18, "PBEsol": 0.14}, "initial-state_part_in_r²SCAN_eV": 0.06, "final-state_part_in_r²SCAN_eV": 0.09}], "in_r²SCAN": {"bader_charge_without_and_with_the_hole_e": [2.64, 2.77], "correction_for_the_hole's_images_already_included_eV": 2.24}}], "agreement_of_the_functionals": {"shifts_whose_sign_they_agree_on": 11, "shifts_whose_sign_they_disagree_on": 0, "other_shifts_within_0.1_eV_of_zero_in_one_or_more": 2, "their_mean_span": "0.08 eV, or 6% of the shifts' mean size"}, "clean_face's_top_atoms'_binding_energies_in_r²SCAN_eV": ["O bonded to 2 Hf, 0.0 Å deep: 534.35", "Hf bonded to 6 O, 1.4 Å deep: 21.67", "O bonded to 3 Hf, 0.5 Å deep: 535.17", "Hf bonded to 7 O, 1.4 Å deep: 21.33", "O bonded to 4 Hf, 2.2 Å deep: 535.37", "O bonded to 3 Hf, 1.0 Å deep: 535.04", "O bonded to 3 Hf, 2.5 Å deep: 535.28"], "structure": {"about": "In Å, with z along the outward normal. The atoms with lines are numbered, and the rest of the species and the slab's nearest atoms follow.", "cell_ang": [[11.87, 0.0, 0.0], [-4.945, 11.033, 0.0], [0.0, 0.0, 23.0]], "atoms": ["F1 0.00 0.00 0.00", "O2 -2.72 1.51 -0.76", "C3 -4.15 -1.06 -0.13", "O4 -5.39 -0.28 -0.06", "F5 -0.44 2.08 0.51", "C6 -2.30 0.64 0.10", "C7 -4.46 -2.41 0.59", "C8 -2.95 -0.47 0.53", "Hf9 -2.51 1.83 -2.81", "O10 -4.04 -1.26 -1.48", "Hf11 -0.01 -0.60 -2.64", "F -4.63 -2.22 1.90", "F -3.42 -3.25 0.42", "F -5.55 -3.02 0.12", "C -0.89 0.84 0.66", "F -0.78 0.51 1.95", "H -2.48 -1.06 1.30", "H -5.22 0.56 0.39", "O 0.02 -0.95 -4.62", "O 2.02 -0.04 -2.70", "O -0.46 1.42 -2.28", "O -4.53 1.24 -2.75", "O -1.22 -2.19 -1.97", "O -2.09 -0.17 -3.42", "Hf -2.97 -2.15 -3.09", "O -3.66 3.62 -2.62", "O -1.32 3.42 -3.62", "O 1.23 -2.36 -2.39", "Hf -5.80 -0.31 -2.43", "O -2.87 1.77 -5.01", "O -4.77 -1.25 -3.92", "O -4.24 -3.70 -2.61", "O 4.97 -2.22 -2.08", "O -6.86 1.56 -1.93", "Hf -6.28 -4.27 -2.65", "O 2.10 2.46 -1.51", "Hf 0.58 3.33 -2.43", "Hf -1.72 -0.04 -5.51", "Hf 3.11 -1.84 -2.95", "Hf -5.64 3.06 -2.71", "Hf -1.57 3.37 -5.76", "Hf -2.42 5.28 -2.93"]}, "run_times": ["the ground state of a slab in VASP, in PBEsol and then r²SCAN and then HSE06, with its answer to a field (123 atoms): 3,328 s on 16 vCPUs (Intel Xeon).", "a core hole of a slab in VASP, in PBEsol and then r²SCAN and then HSE06, 11 runs (123 atoms): 1,216 to 2,315 s each on 16 vCPUs (AMD EPYC, Intel Xeon)."]}